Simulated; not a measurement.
{"formula": "LiAcVN3", "space_group": "Cmcm", "property": "relaxed structure and formation energy", "method": {"name": "r²SCAN", "program": "dft", "known_error": "On compounds other than oxides and halides in our tests, it missed measured formation enthalpies by 0.06 eV per atom and volumes by 1.6% on average. Its competing phases and elements may have used any of our builds."}, "notes": ["A learned potential took the relaxation's first steps, and DFT finished it. No distortion of lower symmetry was looked for, except any that an order of spins or orbitals brings, so the crystal may be unstable against one.", "The values with spin–orbit coupling rest on a further run, with no atom moved. All the others leave it out.", "In our tests the cohesive energies of 22 transition metals missed by 0.4 eV per atom on average, and a compound carries its elements' errors in proportion.", "A label such as N1 counts that element's sites, in the structure's order.", "The formation energy is relative to bcc Li, fcc Ac, bcc V and N₂ molecules.", "Our list of phases has no other structure of this formula, so none was compared.", "Actinium has no stable isotope, so this crystal is radioactive."], "values": {"formation_energy_eV_per_atom": -1.215, "energy_above_hull_meV_per_atom": 28, "cohesive_energy_eV_per_atom": 5.24, "band_gap_eV": 0.74, "gap_is_direct": false, "least_direct_gap_eV": 0.98, "density_g_per_cm3": 7.35, "volume_Å3_per_atom": 12.3, "magnetic_order": "none", "formation_energy_with_spin_orbit_eV_per_atom": -1.212, "band_gap_with_spin_orbit_eV": 0.73, "least_direct_gap_with_spin_orbit_eV": 0.98, "dimensions_of_bonding": 3, "is_polar": false, "nearest_neighbours_Å": {"V–N": 1.78, "Li–N": 2.0, "Ac–N": 2.72}, "neighbours": {"Li": "5 N (1 at 2.00 and 4 at 2.11 Å) and 1 Ac at 2.87 Å [LiN₅ square pyramid]", "Ac": "12 N at 2.72 to 3.33 Å, 3 Li (1 at 2.87 and 2 at 3.09 Å), 5 V (1 at 3.25, 2 at 3.26 and 2 at 3.50 Å) and 4 Ac at 3.90 Å [distorted AcN₁₂ cuboctahedron; 2 more Li at 3.47 Å]", "V": "5 N (1 at 1.78 and 4 at 1.93 Å), 2 V at 2.86 Å, 2 Li at 3.01 Å and 5 Ac (1 at 3.25, 2 at 3.26 and 2 at 3.50 Å)", "N1": "1 V at 1.78 Å, 1 Li at 2.00 Å and 4 Ac (2 at 2.72 and 2 at 2.78 Å)", "N2": "2 V at 1.93 Å, 2 Li at 2.11 Å and 4 Ac (2 at 2.97 and 2 at 3.33 Å)"}, "shortest_distances_of_other_pairs_Å": {"Li–Li": 3.0}, "lowest_mixture_of_other_formulas": [{"formula": "Ac3V2N6", "space_group": "I4/mmm", "share_of_atoms": 0.458, "formation_energy_eV_per_atom": -1.418, "structure_is_by_analogy": true}, {"formula": "Li4VN3", "space_group": "Ibca", "share_of_atoms": 0.333, "formation_energy_eV_per_atom": -0.991, "structure_is_by_analogy": true}, {"formula": "Ac2V2N5", "space_group": "P1", "share_of_atoms": 0.188, "formation_energy_eV_per_atom": -1.4, "structure_is_from": "Alexandria"}, {"formula": "N2", "space_group": "Pa-3", "share_of_atoms": 0.021, "formation_energy_eV_per_atom": -0.016, "structure_is_from": "the Materials Project"}], "energy_above_that_mixture_meV_per_atom": 28}, "structure": {"cell": {"a": 5.557, "b": 9.903, "c": 5.367}, "sites": [["Li", "4c", 0, 0.0678, 0.25], ["Ac", "4c", 0, 0.778, 0.25], ["V", "4c", 0, 0.4495, 0.25], ["N", "4c", 0, 0.2699, 0.25], ["N", "8e", 0.2669, 0, 0]], "relaxed_in": "r²SCAN", "before_relaxation": {"source": "a calculated one from the Alexandria database", "space_group": "Cmcm", "cell": {"a": 5.576, "b": 9.989, "c": 5.388}, "sites": [["Li", "4c", 0, 0.068, 0.25], ["Ac", "4c", 0, 0.7781, 0.25], ["V", "4c", 0, 0.4496, 0.25], ["N", "4c", 0, 0.2693, 0.25], ["N", "8e", 0.2655, 0, 0]]}}, "notes_on_the_results": {"notes": ["The hull is built from a list of measured and predicted phases of these elements, in the same method. Most of those were relaxed by a learned potential and then loosely by DFT, which in a few left the potential's cell as it was. Where a further search of such a phase's structure and magnetic order ended lower and lowers the hull, that result counts.", "Through its 5 N, Li shares faces with 5 Ac, edges with 2 Li and 2 V, and corners with 4 Ac and 5 V. Through its 12 N, Ac shares faces with 5 Li, 4 Ac and 5 V, edges with 8 Ac, and corners with 4 Li, 4 Ac and 4 V. Through its 5 N, V shares faces with 5 Ac, edges with 2 Li and 2 V, and corners with 5 Li and 4 Ac.", "No lower state came from starting with parallel or opposed spins.", "The band gap is indirect, from the zone-boundary point k = (0, 1, 0) to Γ. The least direct gap lies at the zone-boundary point k = (0, 1, 0). Here k is in the reciprocal axes of the conventional cell.", "At its size, the gap in r²SCAN is typically 20 to 40% too narrow, by our tests, and can be under half the real one."]}, "run_times": {"relaxation_and_ground_state": ["The learned potential PET-OMat, first guess at the structure, which DFT may not use (12 atoms): 11 s on 4 vCPUs (AMD EPYC).", "r²SCAN single point, 6 runs (12 atoms): from 10 s (96 k-points, light settings) to 57 s (96 k-points, spin-polarised, light settings) on 4 vCPUs (Intel Xeon), summing to 3.1 min.", "r²SCAN relaxation (12 atoms, 128 k-points, 7 steps): 80 s on 4 vCPUs (Intel Xeon).", "r²SCAN single point with band energies (12 atoms, 144 k-points, bands at 154 k-points): 9 s on 16 vCPUs (Intel Xeon).", "r²SCAN single point with band energies (12 atoms, 144 k-points, bands at 23 k-points): 16 s on 4 vCPUs (Intel Xeon).", "r²SCAN+SOC single point with band energies (12 atoms, 96 k-points, bands at 10 k-points): 36 s on 16 vCPUs (Intel Xeon).", "Together these used 31 vCPU-minutes."]}}